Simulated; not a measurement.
{"formula": "CaGa2O4", "space_group": "Pnma", "property": "Seebeck coefficient against doping and temperature", "of": {"carriers": "holes"}, "method": {"name": "Boltzmann equation at a constant relaxation time, on HSE06's bands with spin–orbit coupling, as our own script fitted them to its levels and r²SCAN's", "program": "The DFT code and BoltzTraP2 26.3.1", "known_error": "In our only tests with gaps over 1 eV in r²SCAN, on three oxides and TiCoSb, whose gaps reach 2.2 eV, it fell short of all 14 measured coefficients, typically by a third. Our checks add no k-points between the lines that a note describes, so a value can occasionally be off by several times what they show, above all where many bands cross near an edge, as in a supercell."}, "notes": ["Each mass is that of one parabolic band with as many holes and the same conductivity or Seebeck coefficient.", "The values without an axis are for grains of all orientations side by side.", "While one sign of carrier conducts, the coefficient depends on how the relaxation time changes with energy, and not on its length. The second set of values has scattering in proportion to the density of states, which in doped crystals missed measurements by more, nearly always falling short, and sometimes had the wrong sign.", "Doping only moves the Fermi level in the static crystal's bands, which is crude at 10²¹ per cm³. Phonon drag and polarons are left out, and whether the crystal can be so doped or so heated isn't calculated.", "The remaining notes are on the crystal's structure and ground state.", "A real form can lie above another if it is made at high pressure or temperature. DFT can also misrank two forms, as r²SCAN puts rutile above anatase, and hcp Co above bcc.", "The gap in r²SCAN is typically 20 to 30% too narrow, by our tests."], "caution": "Some of these results are doubtful; see the notes after them.", "structure": {"cell": {"a": 9.115, "b": 2.984, "c": 10.565}, "sites": [["Ca", "4c", 0.2426, 0.25, 0.1547], ["Ga", "4c", 0.0645, 0.25, 0.3885], ["Ga", "4c", 0.0821, 0.25, 0.8959], ["O", "4c", 0.0818, 0.25, 0.5721], ["O", "4c", 0.2958, 0.25, 0.8394], ["O", "4c", 0.3824, 0.25, 0.5222], ["O", "4c", 0.4732, 0.25, 0.2836]], "relaxed_in": "r²SCAN", "starting_structure": "a calculated one from the Materials Project"}, "values": {"net_doping_per_cm3": [1e+18, 1e+19, 1e+20, 1e+21], "seebeck_coefficient_microvolt_per_K": {"300 K": [756, 558, 359, 162], "600 K": [824, 625, 427, 231], "900 K": [873, 674, 476, 280]}, "seebeck_coefficient_with_scattering_by_density_of_states_microvolt_per_K": {"300 K": [728, 529, 331, 137], "600 K": [792, 594, 395, 198], "900 K": [838, 640, 442, 245]}, "seebeck_coefficient_by_axis_microvolt_per_K": {"a": {"300 K": [759, 561, 364, 177], "600 K": [886, 687, 490, 300], "900 K": [940, 742, 544, 348]}, "b": {"300 K": [765, 566, 368, 172], "600 K": [839, 641, 442, 247], "900 K": [887, 689, 491, 294]}, "c": {"300 K": [752, 553, 354, 155], "600 K": [802, 603, 405, 205], "900 K": [840, 641, 443, 245]}}, "conductivity_over_relaxation_time_1e18_per_ohm_m_s": {"300 K": [0.0083, 0.083, 0.82, 7.5], "600 K": [0.0057, 0.057, 0.57, 5.3], "900 K": [0.0043, 0.043, 0.43, 4.1]}, "conductivity_over_relaxation_time_by_axis_1e18_per_ohm_m_s": {"a": {"300 K": [0.0024, 0.024, 0.23, 2.1], "600 K": [0.0021, 0.021, 0.21, 2.1], "900 K": [0.0022, 0.022, 0.22, 2.2]}, "b": {"300 K": [0.007, 0.07, 0.7, 6.6], "600 K": [0.0054, 0.054, 0.53, 5.1], "900 K": [0.0044, 0.044, 0.44, 4.3]}, "c": {"300 K": [0.015, 0.15, 1.5, 14], "600 K": [0.0096, 0.096, 0.95, 8.7], "900 K": [0.0064, 0.064, 0.64, 6.0]}}, "fermi_level_below_the_valence_band_top_eV": {"300 K": [-0.17, -0.11, -0.05, 0.02], "600 K": [-0.4, -0.28, -0.16, -0.03], "900 K": [-0.65, -0.47, -0.29, -0.1]}, "conductivity_mass_in_electron_masses": {"300 K": [3.4, 3.4, 3.4, 3.7], "600 K": [4.9, 5.0, 5.0, 5.3], "900 K": [6.5, 6.5, 6.5, 6.8]}, "seebeck_mass_in_electron_masses": {"300 K": [7.6, 7.6, 7.6, 6.8], "600 K": [6.4, 6.4, 6.4, 6.3], "900 K": [6.3, 6.3, 6.3, 6.2]}, "highest_power_factor_over_relaxation_time_1e10_W_per_m_K2_s": {"300 K": 20, "600 K": 28, "900 K": 33}, "doping_at_that_power_factor_per_cm3": {"300 K": 8e+20, "600 K": 1e+21, "900 K": 1e+21}, "seebeck_coefficient_at_that_power_factor_microvolt_per_K": {"300 K": 185, "600 K": 231, "900 K": 280}, "gap_of_these_bands_eV": 5.08}, "ground_state": {"method": "r²SCAN", "program": "dft", "energy_above_hull_meV_per_atom": 8, "magnetic_order": "none"}, "notes_on_the_results": {"notes": ["The bands are r²SCAN's, corrected by a fit to HSE06's own levels at 38 k-points. Near the edges the fit misses a point that is left out of it by about 4 meV, on average.", "The bands have a gap of 5.08 eV, against a gap of 4.07 eV in r²SCAN with spin–orbit coupling.", "Within 0.3 eV of their top, the valence bands have maxima at a point near k = (0.46, 0.15, 0.5) (2 valleys, shared by 2 bands), at a point near k = (0, 0.11, 0.31) (4 valleys, 0.13 eV lower), at the zone-boundary point k = (0, 0, 0.5) (one valley, shared by 2 bands, 0.16 eV lower), at a point near k = (0, 0.14, 0.5) (2 valleys, 0.16 eV lower) and further off at other points. Here k is in the reciprocal axes of the conventional cell. Valleys with a barrier of under 15 meV between them count as one. Where two bands cross, the interpolation can make the crossing look like a valley.", "The sums count the calculated bands' states within 1.2 eV of the band edges, with BoltzTraP2's limit on the Fermi function's argument (fd._FD_XMAX) set to 60. For the second set, our script finds the mean squared velocity at each energy in bins of 0.005 meV, on up to eight randomly shifted k-meshes.", "BoltzTraP2 interpolated the bands from 338 k-points that symmetry leaves distinct, and misses further points near the edges by about 2 meV. The crystal's lattice planes lie up to 10.6 Å apart, so each k-point near a band edge was put on a line of 12 across the zone, at right angles to those planes. As a check, the sums were repeated with lines of half as many, and with a Fourier series that is smoother from one line to the next, each time with other random shifts. That changes the given tables of Seebeck coefficients and conductivities by 3% or less, with a coefficient's size taken as at least 86 μV/K and at most 500.", "The highest power factor is sought among the dopings of 10¹⁷ to 10²¹ per cm³ that give the coefficient the carriers' own sign, and leave the Fermi level within 0.5 eV of the gap. At 600 and 900 K it is still rising at one of those limits.", "The remaining notes are on the crystal's structure and ground state.", "The crystal lies 8 meV per atom above another structure of this formula, a measured one (COD 2002270) in space group Pna2_1."]}, "run_times": {"this_property": ["r²SCAN+SOC single point with band energies, 9 runs (28 atoms, 40 k-points): from 30 s (bands at 8 k-points) to 2.2 min (bands at 67 k-points) on 16 vCPUs, summing to 10 min.", "Gaussian-process model of a hybrid's correction to the bands, 3 runs: 1 to 2 s each on 4 vCPUs (Intel Xeon), summing to 4 s.", "HSE06+SOC single point with band energies, 4 runs (28 atoms, 12 k-points, light settings): from 1.9 min to 2.4 min (both of those: bands at 6 k-points) on 32 vCPUs (AMD EPYC), summing to 8.9 min.", "BoltzTraP2, band interpolation and Boltzmann transport, 3 runs (28 atoms, 24 bands): from 37 s to 44 s (both of those: 338 irreducible k-points) on 4 vCPUs (AMD EPYC), summing to 2.0 min.", "BoltzTraP2, band interpolation and search for valleys (28 atoms, 24 bands, 143 irreducible k-points): 4 s on 4 vCPUs (AMD EPYC).", "Together these used 7.6 vCPU-hours."]}}